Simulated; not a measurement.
{"formula": "Cs2USe3", "space_group": "C2/m", "property": "band gap", "method": {"name": "HSE06, without phonons or spin–orbit coupling", "program": "dft", "known_error": "We have no test on such magnets, and in our tests on four magnetic dioxides of actinides HSE06 missed the measured gap by 0.3 eV on average."}, "notes": ["Spin–orbit coupling, which is left out, splits a partly filled f shell, and may change this gap markedly.", "Coordinates of k are in the reciprocal axes of the conventional cell.", "The remaining notes are on the crystal's structure and ground state.", "A partly filled 5f shell has several states in r²SCAN, and a calculation can end in one that is up to 0.1 eV per atom above the lowest, with another gap and another ranking of the magnetic orders.", "The ground state's moments on uranium are the spins alone, without the orbital moments that spin–orbit coupling brings. The real moments on uranium, and their order, may be quite different, or they may vanish.", "r²SCAN puts the filled 5f levels of uranium too high and the empty ones too low, so the real gap may be much wider than r²SCAN's.", "r²SCAN+rVV10 can choose the wrong magnetic order, or give one to a crystal that really has none."], "structure": {"cell": {"a": 7.761, "b": 13.379, "c": 8.752, "beta": 107.41}, "sites": [["Cs", "2a", 0, 0, 0], ["Cs", "2d", 0, 0.5, 0.5], ["Cs", "4g", 0, 0.3531, 0], ["U", "4h", 0, 0.1681, 0.5], ["Se", "4i", 0.1723, 0, 0.6898], ["Se", "8j", 0.2342, 0.1975, 0.3016]], "relaxed_in": "r²SCAN+rVV10", "starting_structure": "a guess, made by putting other elements into another crystal's structure, and relaxing or resizing it with learned potentials"}, "values": {"band_gap_eV": 2.52, "gap_type": "direct", "valence_top_at": "zone-boundary point k = (0, 1, 0)", "conduction_bottom_at": "zone-boundary point k = (0, 1, 0)", "least_direct_gap_eV": 2.52, "band_gap_with_spin_orbit_eV": null}, "ground_state": {"method": "r²SCAN+rVV10", "program": "dft", "energy_above_hull_meV_per_atom": 0, "band_gap_eV": 0.82, "band_gap_with_spin_orbit_eV": 0.75, "magnetic_order": "antiferromagnetic"}, "notes_on_the_results": {"notes": ["HSE06 was started in more than one way, since it can stay in whichever state of an open shell it begins with.", "The run that is given began from a filling of the orbitals that a search in PBEsol+U had found, with a U on the d or f orbitals in its semilocal first stage alone.", "It ends 1.0 meV per atom below the state that HSE06 reaches from r²SCAN+rVV10's moments alone, on the same structure.", "Another state of the electrons lies only 1.0 meV per atom above this one in HSE06, and has a gap of about 2.3 eV, so the result hangs on a very small difference in energy.", "HSE06 with spin–orbit coupling isn't set up here for magnets. The change that the coupling makes in r²SCAN+rVV10 would leave a gap of 2.44 eV, but what it does to this partly filled shell there needn't hold in HSE06."]}, "run_times": {"this_property": ["HSE06 single point with band energies (12 atoms, 3×3×3 k-mesh, bands at 8 k-points, spin-polarised): 15 min on 16 vCPUs (AMD EPYC).", "HSE06 single point with band energies (12 atoms, 3×3×3 k-mesh, bands at 8 k-points, spin-polarised): 14 min on 32 vCPUs (AMD EPYC).", "PBEsol+U single point, 2 runs (12 atoms, 8 k-points, spin-polarised): 10 to 31 s each on 4 vCPUs (AMD EPYC).", "PBEsol+U search for the lowest filling of the orbitals (12 atoms, 8 k-points, spin-polarised, light settings): 3.4 min on 4 vCPUs (AMD EPYC).", "Together these used 12 vCPU-hours."]}}